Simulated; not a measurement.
{"formula": "YAuSe2", "space_group": "Pmn2_1", "property": "relaxed structure and formation energy", "method": {"name": "r²SCAN+rVV10", "program": "our DFT code", "known_error": "On compounds with a large volume per atom in our tests, it missed measured formation enthalpies by 0.06 eV per atom and volumes by 1.7% on average. Its competing phases and elements may have used any of our builds. Put on one zero, their energies agreed within 0.13 meV per atom in nine of ten, but about one magnetic run in fifty ended in another state."}, "notes": ["A learned potential took the relaxation's first steps, and DFT finished it. No distortion of lower symmetry was looked for, except any that an order of spins or orbitals brings, so the crystal may be unstable against one.", "The values with spin–orbit coupling rest on a further run, with no atom moved. All the others leave it out. In our tests on six compounds, our DFT code and VASP differed by 0.01 eV per atom on average in the coupling's effect on the formation energy.", "The hull is built from a list of measured and predicted phases of these elements, in the same method. Most of those were relaxed by a learned potential and then loosely by DFT, which in a few left the potential's cell as it was.", "In our tests the cohesive energies of 22 transition metals missed by 0.4 eV per atom on average, and a compound carries its elements' errors in proportion.", "A label such as Se1 counts that element's sites, in the structure's order.", "The formation energy is relative to hcp Y (ferromagnetic in r²SCAN+rVV10, unlike the real metal; the moments lower that metal by about 40 meV per Y atom), fcc Au and trigonal Se.", "The gap in r²SCAN+rVV10 is typically 20 to 30% too narrow, by our tests.", "With spin–orbit coupling a gap in r²SCAN+rVV10 is usually too narrow, so it needn't be nearer the real one than the gap without."], "structure": {"cell": {"a": 4.243, "b": 7.33, "c": 6.412}, "sites": [["Y", "2a", 0, 0.2481, 0], ["Au", "2a", 0, 0.7626, 0.058], ["Se", "2a", 0, 0.5361, 0.3348], ["Se", "2a", 0, 0.9348, 0.7292]], "relaxed_in": "r²SCAN+rVV10", "before_relaxation": {"source": "a calculated one from the Alexandria database", "space_group": "Pmn2_1", "cell": {"a": 4.309, "b": 7.331, "c": 6.529}, "sites": [["Y", "2a", 0, 0.2476, 0], ["Au", "2a", 0, 0.7696, 0.0664], ["Se", "2a", 0, 0.5368, 0.3385], ["Se", "2a", 0, 0.9334, 0.732]]}}, "values": {"formation_energy_eV_per_atom": -1.329, "energy_above_hull_meV_per_atom": 68, "cohesive_energy_eV_per_atom": 4.72, "band_gap_eV": 1.43, "gap_is_direct": false, "least_direct_gap_eV": 1.65, "density_g_per_cm3": 7.39, "volume_Å3_per_atom": 24.93, "magnetic_order": "none", "formation_energy_with_spin_orbit_eV_per_atom": -1.316, "band_gap_with_spin_orbit_eV": 1.3, "least_direct_gap_with_spin_orbit_eV": 1.38, "dimensions_of_bonding": 3, "is_polar": true, "nearest_neighbours_Å": {"Au–Se": 2.43, "Y–Se": 2.85}, "neighbours": {"Y": "6 Se at 2.85 to 3.01 Å [YSe₆ octahedron, angles 83 to 103°]", "Au": "6 Se (2 at 2.43 to 2.46 and 4 at 3.26 to 3.37 Å, the nearest two 168° apart)", "Se1": "3 Au (1 at 2.43 and 2 at 3.37 Å) and 3 Y (2 at 2.85 and 1 at 3.01 Å)", "Se2": "3 Au (1 at 2.46 and 2 at 3.26 Å) and 3 Y (1 at 2.88 and 2 at 2.91 Å)"}, "shortest_distances_of_other_pairs_Å": {"Y–Au": 3.54}, "lowest_mixture_of_other_formulas": [{"formula": "Y8Se15", "space_group": "Amm2", "share_of_atoms": 0.719, "formation_energy_eV_per_atom": -1.936, "structure_is_by_analogy": true}, {"formula": "Au", "share_of_atoms": 0.219}, {"formula": "AuSe", "space_group": "C2/m", "share_of_atoms": 0.062, "formation_energy_eV_per_atom": -0.088, "structure_is_from": "the Materials Project"}], "energy_above_that_mixture_meV_per_atom": 68}, "notes_on_the_results": {"notes": ["Through its 6 Se, Y shares faces with 2 Au, edges with 2 Y and 4 Au, and corners with 8 Y (Y–Se–Y 131 to 132°) and 4 Au. Through its 6 Se, Au shares faces with 2 Y, edges with 4 Y and 2 Au, and corners with 4 Y and 8 Au (Au–Se–Au 130 to 139°).", "Another structure of this formula, one built by analogy with a form of YAgSe₂, in space group Pnma, lies 6 meV per atom above the crystal.", "No moments survive from a start with parallel spins.", "The band gap is indirect, from a point near k = (0.16, 0, 0.29) to the zone-boundary point k = (0.5, 0.5, 0). The least direct gap lies at a point near k = (0.48, 0.5, 0). Here k is in the reciprocal axes of the conventional cell."]}, "run_times": {"relaxation_and_ground_state": ["The learned potential PET-MAD, first guess at the structure, which DFT may not use (8 atoms): 12 s on 4 vCPUs (AMD EPYC).", "Our DFT code, r²SCAN+rVV10 single point, 3 runs (8 atoms): from 9 s (45 k-points) to 20 s (200 k-points) on 4 vCPUs (AMD EPYC), summing to 49 s.", "Our DFT code, r²SCAN+rVV10 relaxation (8 atoms, 48 k-points, 6 steps): 20 s on 4 vCPUs (AMD EPYC).", "Our DFT code, r²SCAN+rVV10 single point with band energies, 3 runs (8 atoms, 48 k-points): from 15 s (bands at 24 k-points) to 24 s (bands at 89 k-points) on 4 vCPUs (AMD EPYC), summing to 56 s.", "Our DFT code, r²SCAN+rVV10+SOC single point with band energies, 2 runs (8 atoms, 45 k-points): 13 s (bands at 16 k-points) and 23 s (with a search for the band edges over many further k-points) on 16 vCPUs (AMD EPYC).", "Together these used 19 vCPU-minutes."]}}